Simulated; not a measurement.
{"formula": "V7Al", "space_group": "R-3m", "property": "relaxed structure and formation energy", "method": {"name": "r²SCAN", "program": "dft", "known_error": "On magnetic metals in our tests, it missed measured formation enthalpies by 0.08 eV per atom and volumes by 2% on average. Its competing phases and elements may have used any of our builds. Put on one zero, their energies agreed within 0.13 meV per atom in nine of ten, but about one magnetic run in fifty ended in another state."}, "notes": ["A learned potential took the relaxation's first steps, and DFT finished it. No distortion of lower symmetry was looked for, except any that an order of spins or orbitals brings, so the crystal may be unstable against one.", "The hull is built from a list of measured and predicted phases of these elements, in the same method. Most of those were relaxed by a learned potential and then loosely by DFT, which in a few left the potential's cell as it was.", "In our tests the cohesive energies of 22 transition metals missed by 0.4 eV per atom on average, and a compound carries its elements' errors in proportion.", "The states at the Fermi level are averaged over about 0.1 eV.", "A label such as V1 counts that element's sites, in the structure's order.", "The formation energy is relative to bcc V and fcc Al."], "caution": "Some of these results are doubtful; see the notes after them.", "structure": {"cell": {"a": 8.53, "c": 10.389}, "sites": [["V", "6c", 0, 0, 0.1212], ["V", "18h", 0.1638, 0.8362, 0.9581], ["V", "18h", 0.1638, 0.8362, 0.206], ["Al", "6c", 0, 0, 0.3724]], "relaxed_in": "r²SCAN", "before_relaxation": {"source": "a calculated one from the Alexandria database", "space_group": "R-3m", "cell": {"a": 8.545, "c": 10.414}, "sites": [["V", "6c", 0, 0, 0.1207], ["V", "18h", 0.1635, 0.8365, 0.9578], ["V", "18h", 0.1639, 0.8361, 0.2054], ["Al", "6c", 0, 0, 0.3717]]}}, "values": {"formation_energy_eV_per_atom": -0.081, "energy_above_hull_meV_per_atom": 58, "cohesive_energy_eV_per_atom": 4.62, "band_gap_eV": 0.0, "states_at_fermi_level_per_eV_per_atom": 1.19, "unenhanced_sommerfeld_coefficient_mJ_per_K2_per_mol_of_atoms": 2.8, "density_g_per_cm3": 5.84, "volume_Å3_per_atom": 13.64, "magnetic_order": "ferrimagnetic", "kind_of_order_is_decided_in_this_method": false, "net_moment_μB_per_formula_unit": 0.66, "dimensions_of_bonding": 3, "is_polar": false, "nearest_neighbours_Å": {"V–V": 2.52, "V–Al": 2.61}, "neighbours": {"V1": "13 V (7 at 2.52 to 2.58 and 6 at 2.95 to 3.07 Å) and 1 Al at 2.61 Å", "V2": "13 V (7 at 2.56 to 2.62 and 6 at 2.95 to 3.07 Å) and 1 Al at 2.64 Å", "V3": "11 V at 2.58 to 3.06 Å and 3 Al (1 at 2.67, 1 at 2.97 and 1 at 3.05 Å)", "Al": "13 V at 2.61 to 3.05 Å and 1 Al at 2.65 Å"}, "lowest_mixture_of_other_formulas": [{"formula": "V3Al", "space_group": "Fm-3m", "share_of_atoms": 0.5, "formation_energy_eV_per_atom": -0.278, "structure_is_from": "our own calculations"}, {"formula": "V", "share_of_atoms": 0.5}], "energy_above_that_mixture_meV_per_atom": 58}, "notes_on_the_results": {"notes": ["Another structure of this formula, one built by analogy with a form of Mg₇Al, in space group Cmmm, lies 35 meV per atom below the crystal. That structure has a formation energy of −0.116 eV per atom and 13.8 Å³ per atom, and is listed with 8 atoms in its primitive cell. On its own mesh of k-points, that structure's gap is zero in r²SCAN.", "The relaxed crystal is itself among the listed phases, one from Alexandria.", "The magnetic order is undecided, since the lowest states are too close to rank with confidence. DFT often gives a metal weak moments that the real one lacks, so this one's may not be real."]}, "run_times": {"relaxation_and_ground_state": ["The learned potential PET-OMat, first guess at the structure, which DFT may not use (16 atoms): 12 s on 4 vCPUs (AMD EPYC).", "r²SCAN single point (16 atoms, 54 k-points, spin-polarised): 72 s on 4 vCPUs (Intel Xeon Platinum 8175M).", "r²SCAN single point, 15 runs (16 atoms, 256 k-points, spin-polarised, light settings): 61 s to 14 min each on 16 vCPUs (AMD EPYC), summing to 85 min.", "r²SCAN relaxation, 2 runs (16 atoms, 196 k-points, 6 steps): 46 s and 61 s (spin-polarised) on 4 vCPUs (Intel Xeon).", "r²SCAN single point (16 atoms, 256 k-points, light settings): 12 s on 4 vCPUs (AMD EPYC).", "r²SCAN single point, 52 runs: from 10 s to 3.1 min (both of those: 16 atoms, 256 k-points, spin-polarised, light settings) on 16 vCPUs (AMD EPYC), summing to 39 min.", "r²SCAN single point (16 atoms, 500 k-points, spin-polarised): 20 s on 16 vCPUs (AMD EPYC).", "r²SCAN relaxation, 2 runs (16 atoms, 196 k-points, spin-polarised, 7 steps): 4.9 to 5.6 min each on 16 vCPUs (AMD EPYC).", "r²SCAN single point with band energies (16 atoms, 500 k-points, bands at 125 k-points, spin-polarised): 39 s on 16 vCPUs (AMD EPYC).", "Together these used 36 vCPU-hours."]}}